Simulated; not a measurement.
{"material": "amorphous Si₁₉Ge₁₆Se₆₅", "family": "infrared chalcogenide glasses", "design": {"base": "Se", "second": "Si", "second_percent": 19, "third": "Ge", "third_percent": 16, "fourth": null, "fourth_percent": 0}, "nominal_atomic_percent": {"Ge": 16.0, "Se": 65.0, "Si": 19.0}, "method": "One cell of this glass, which learned potentials quenched from the melt and DFT then relaxed. One cell's values scatter about the glass's. The melts were cooled under a load, which was chosen to bring six trial glasses near their measured densities. So fast a quench leaves more disorder than a real glass has, and the composition may really crystallise or unmix. VASP then calculated the cells in r²SCAN+rVV10 at one k-point, without spin. A cell counts as relaxed if no force is over 0.15 eV/Å. A learned potential proposes how the ions follow a strain or a field, and directions in which it slides are pinned. That can leave one cell's modulus a fifth too high. The moduli are Voigt's averages, an upper bound. Neighbours are counted within 0.4 Å of the sum of their covalent radii but not across four-membered rings, and their means are over the atoms. The mean bond length averages each kind of bond's median. The formation energy is from the elements' crystals and molecules, whose runs had their own cutoff and k-meshes, with no correction. The electrons' responses are plain r²SCAN's. The spectrum is of independent electrons on a finer mesh, with the empty bands raised by HSE06's shift. Tauc's line is fitted where α is 100,000 to 400,000 per cm. The index is at 1550 nm, from that spectrum alone. The index leaves out the defects' absorption, below the Tauc gap or under 0.25 eV in r²SCAN. A nearly gapless cell's index can be a fifth from the others'.", "check_against_measurements": {"summary": "Against measurements on chalcogenide films and glasses, this method's mean error, and its root-mean-square error in a change, were: density 3% low and 4% (32 cases, and 1 with no value); Young's modulus 14% low and 20% (32 cases); index 7% high and 11% (18 cases); dielectric constant κ 4% high and 24% (8 cases, and 2 with no value); Tauc gap 22% low and 29% (27 cases). Over amorphous materials of all sorts, they were 1% high and 2% for 50 bond lengths, and 1% high and 13% for 53 coordination numbers. Between like materials the Tauc gap did no better than predicting no change. There were too few cases to judge dielectric constant κ. No formation energy or thermal conductivity was compared.", "properties": {"density": {"bar": "met", "least_change_taken_as_resolved": "10%"}, "Young's modulus": {"bar": "missed, with an error in a change of 20%, against a bar of 13% and 44% for predicting no change", "least_change_taken_as_resolved": "22%"}, "refractive index": {"bar": "missed, with an error in a change of 11%, against a bar of 3.5% and 22% for predicting no change", "least_change_taken_as_resolved": "13%"}, "mean bond length": {"bar": "missed, with an error in a change of 2.7% among films, against a bar of 2% and 22% for predicting no change", "least_change_taken_as_resolved": "4%"}, "mean coordination number": {"bar": "missed, with an error in a change of 13% (15% among films), against a bar of 10% and 69% for predicting no change", "least_change_taken_as_resolved": "17%"}}, "failed": {"Tauc gap, between like materials": "an error in a change of 29%, against a bar of 9% and 24% for predicting no change"}}, "atoms_in_the_cell": {"Ge": 16, "Se": 65, "Si": 19}, "density_g_per_cm3": 3.707, "youngs_modulus_gpa": 13.658, "mean_coordination": 2.7, "mean_bond_length_angstrom": 2.334, "formation_energy_ev_per_atom": -0.324, "static_dielectric_constant": 7.189, "refractive_index": 2.272, "tauc_gap_ev": 1.881, "bulk_modulus_gpa": 12.021, "shear_modulus_gpa": 5.211, "electronic_dielectric_constant": 5.135, "hse06_gap_between_levels_at_gamma_ev": 1.936, "failures": [], "structure_from_the_learned_potential": {"cubic_cell_side_angstrom": 14.418, "positions_angstrom": {"Ge": [[10.226, 12.321, 7.196], [13.284, 7.418, 7.654], [7.634, 0.988, 5.426], [11.952, 12.562, 2.692], [3.546, 2.044, 9.459], [7.713, 8.059, 0.581], [8.881, 11.945, 4.592], [10.61, 6.631, 5.812], [1.355, 8.328, 10.404], [5.714, 13.391, 14.282], [1.396, 1.995, 7.262], [0.603, 11.904, 1.702], [3.06, 14.327, 12.171], [8.894, 13.439, 14.213], [6.385, 4.034, 8.426], [3.875, 10.086, 5.249]], "Se": [[13.581, 10.6, 2.913], [8.107, 13.027, 10.078], [10.779, 0.208, 7.4], [12.204, 7.557, 4.319], [14.385, 13.195, 6.459], [10.607, 2.707, 11.521], [6.675, 0.466, 12.66], [1.891, 6.585, 1.746], [10.594, 11.505, 0.676], [3.502, 14.15, 0.071], [3.029, 11.153, 7.178], [1.993, 1.712, 5.003], [10.974, 11.182, 9.125], [5.901, 1.836, 9.086], [9.219, 6.356, 10.873], [9.527, 9.95, 12.098], [7.882, 12.142, 6.751], [11.402, 4.379, 5.663], [13.872, 4.248, 10.357], [4.46, 5.33, 14.0], [5.497, 8.45, 1.639], [5.369, 1.07, 4.278], [2.559, 3.829, 8.23], [2.046, 10.809, 0.142], [8.374, 10.179, 3.063], [0.817, 13.559, 11.948], [4.856, 4.938, 3.341], [6.273, 2.386, 1.039], [1.895, 13.411, 3.071], [1.596, 6.807, 12.196], [10.823, 7.71, 7.844], [13.377, 2.223, 13.588], [2.207, 10.454, 10.893], [12.96, 4.551, 2.123], [5.849, 8.808, 5.49], [7.138, 13.418, 1.67], [3.071, 2.239, 11.769], [12.877, 0.849, 4.133], [2.041, 8.635, 4.868], [2.009, 3.105, 1.65], [2.337, 7.637, 8.379], [8.373, 6.765, 5.034], [8.679, 4.039, 7.782], [8.093, 5.664, 1.105], [10.127, 1.053, 0.624], [13.594, 13.604, 0.719], [13.241, 10.573, 12.728], [12.39, 5.813, 13.123], [6.436, 7.713, 12.545], [8.181, 3.271, 4.072], [7.202, 3.722, 12.439], [7.466, 9.395, 9.283], [13.363, 8.057, 10.237], [2.378, 0.24, 8.486], [6.061, 11.344, 13.04], [4.721, 11.495, 3.539], [4.307, 13.162, 10.448], [11.061, 11.214, 5.292], [5.588, 5.8, 9.807], [13.852, 9.839, 7.358], [5.489, 4.71, 6.356], [0.644, 5.066, 4.866], [9.148, 14.131, 3.787], [13.49, 2.266, 7.603], [11.502, 13.67, 12.058]], "Si": [[8.952, 10.92, 10.108], [7.703, 4.742, 5.83], [7.124, 5.736, 11.478], [5.999, 2.925, 3.219], [12.528, 3.742, 12.129], [6.169, 9.713, 3.396], [0.752, 4.779, 2.586], [6.519, 4.435, 0.092], [1.595, 9.361, 6.991], [12.226, 12.338, 13.767], [8.217, 8.363, 11.166], [12.89, 5.376, 4.254], [12.813, 0.436, 6.414], [6.325, 12.973, 11.498], [0.554, 0.003, 4.598], [3.421, 4.913, 1.545], [11.331, 1.262, 13.169], [0.97, 11.369, 12.611], [13.926, 6.192, 11.513]]}}, "structure_relaxed_by_dft": {"cubic_cell_side_angstrom": 14.517, "positions_angstrom": {"Ge": [[10.308, 12.38, 7.228], [13.377, 7.476, 7.681], [7.652, 0.98, 5.472], [12.014, 12.669, 2.72], [3.545, 2.05, 9.529], [7.782, 8.1, 0.509], [8.942, 12.025, 4.604], [10.663, 6.642, 5.873], [1.318, 8.421, 10.47], [5.783, 13.501, 14.373], [1.4, 1.998, 7.307], [0.586, 12.032, 1.724], [3.09, 14.421, 12.262], [8.971, 13.483, 14.26], [6.42, 4.034, 8.495], [3.89, 10.182, 5.228]], "Se": [[13.682, 10.759, 3.004], [8.106, 13.096, 10.098], [10.913, 0.165, 7.477], [12.24, 7.563, 4.342], [0.016, 13.303, 6.526], [10.665, 2.745, 11.671], [6.687, 0.479, 12.697], [1.966, 6.607, 1.843], [10.667, 11.566, 0.655], [3.554, 14.242, 0.063], [3.042, 11.268, 7.159], [2.03, 1.705, 5.052], [11.007, 11.232, 9.179], [5.911, 1.838, 9.167], [9.288, 6.436, 11.002], [9.544, 10.058, 12.16], [7.954, 12.172, 6.778], [11.48, 4.393, 5.723], [13.923, 4.278, 10.439], [4.508, 5.324, 14.146], [5.58, 8.514, 1.6], [5.417, 1.066, 4.267], [2.559, 3.842, 8.285], [2.014, 10.925, 0.143], [8.424, 10.279, 3.057], [0.826, 13.693, 12.073], [4.948, 4.923, 3.367], [6.443, 2.398, 1.044], [1.925, 13.515, 3.078], [1.58, 6.862, 12.232], [10.902, 7.773, 7.879], [13.466, 2.249, 13.685], [2.147, 10.563, 10.965], [13.096, 4.582, 2.169], [5.871, 8.908, 5.454], [7.224, 13.548, 1.649], [3.087, 2.239, 11.852], [12.996, 0.793, 4.168], [2.053, 8.7, 4.927], [2.056, 3.134, 1.731], [2.341, 7.751, 8.446], [8.408, 6.779, 5.139], [8.725, 4.026, 7.852], [8.177, 5.714, 1.075], [10.23, 0.989, 0.634], [13.645, 13.707, 0.756], [13.325, 10.685, 12.808], [12.494, 5.859, 13.221], [6.471, 7.752, 12.634], [8.247, 3.246, 4.146], [7.21, 3.777, 12.518], [7.499, 9.441, 9.345], [13.429, 8.097, 10.284], [2.381, 0.239, 8.545], [6.087, 11.447, 13.094], [4.731, 11.574, 3.481], [4.308, 13.265, 10.513], [11.133, 11.268, 5.306], [5.681, 5.857, 9.84], [13.965, 9.919, 7.434], [5.523, 4.686, 6.41], [0.62, 5.112, 4.943], [9.214, 14.232, 3.846], [13.586, 2.268, 7.646], [11.631, 13.788, 12.141]], "Si": [[8.968, 10.998, 10.146], [7.749, 4.738, 5.9], [7.176, 5.788, 11.554], [6.083, 2.913, 3.22], [12.605, 3.774, 12.24], [6.208, 9.807, 3.355], [0.79, 4.81, 2.665], [6.592, 4.47, 0.107], [1.61, 9.462, 7.039], [12.294, 12.434, 13.863], [8.253, 8.441, 11.244], [12.964, 5.39, 4.304], [12.933, 0.423, 6.463], [6.338, 13.083, 11.554], [0.598, 14.504, 4.635], [3.48, 4.932, 1.601], [11.423, 1.266, 13.28], [0.948, 11.493, 12.705], [13.997, 6.234, 11.578]]}}, "run_times": ["melt and quench on a learned NEP in LAMMPS, and an anneal on PET-MAD-S 1.6, 6 runs (100 atoms): 1,213 to 1,280 s each on 4 vCPUs (AMD EPYC).", "r²SCAN+rVV10 relaxation in VASP, 6 runs (100 atoms): 277 to 1,746 s each on 16 vCPUs (AMD EPYC, Intel Xeon).", "r²SCAN response to a field in VASP, 4 runs (100 atoms): 1,897 to 3,543 s each on 16 vCPUs (AMD EPYC).", "r²SCAN+rVV10 force constants in VASP, 4 runs (100 atoms): 544 to 1,170 s each on 16 vCPUs (AMD EPYC).", "r²SCAN+rVV10 elastic constants in VASP, 5 runs (100 atoms): 729 to 1,521 s each on 16 vCPUs (AMD EPYC, Intel Xeon).", "HSE06 levels in VASP, 4 runs (100 atoms): 163 to 357 s each on 16 vCPUs (AMD EPYC).", "r²SCAN optical spectrum in VASP, 4 runs (100 atoms): 421 to 674 s each on 16 vCPUs (AMD EPYC).", "r²SCAN+rVV10 elastic constants in VASP, with no result: 874 s on 16 vCPUs (Intel Xeon)."]}